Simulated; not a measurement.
{"formula": "LiAl2(OH)6Cl", "space_group": "P6_3/mcm", "property": "spin–orbit splittings at the band edges", "method": {"name": "r²SCAN with spin–orbit coupling", "program": "dft", "known_error": "In our tests on 11 semiconductors with no atom heavier than tellurium, r²SCAN's split-off energies were typically 5% under the measured ones (in Carrier and Wei, arXiv:cond-mat/0403409), while its gaps are usually too narrow, and its spin splittings have had only one test against measurement (Sakano et al., arXiv:1205.3005)."}, "notes": ["The bands, and so the gap, were made self-consistent with spin–orbit coupling, with no atom moved.", "The crystal has an inversion, which with time reversal keeps every level twofold, so no band's spins are split.", "The remaining notes are on the crystal's structure and ground state.", "The gap in r²SCAN+rVV10 is typically 20 to 30% too narrow, by our tests."], "structure": {"cell": {"a": 5.077, "c": 14.2}, "sites": [["Li", "2b", 0, 0, 0], ["Al", "4d", "1/3", "2/3", 0], ["O", "12k", 0.3656, 0, 0.0684], ["H", "12k", 0.3119, 0, 0.1338], ["Cl", "2a", 0, 0, 0.25]], "relaxed_in": "r²SCAN+rVV10", "starting_structure": "a calculated one from the Materials Project"}, "values": {"r²SCAN_gap_without_the_coupling_eV": 5.79, "r²SCAN_gap_with_the_coupling_eV": 5.78, "valence_top_at": "K", "conduction_bottom_at": "Γ", "valence_spin_splitting_meV": 0, "valence_spin_splitting_coefficient_α_eV_Å": 0, "conduction_spin_splitting_meV": 0, "conduction_spin_splitting_coefficient_α_eV_Å": 0}, "ground_state": {"method": "r²SCAN+rVV10", "program": "dft", "energy_above_hull_meV_per_atom": 0, "magnetic_order": "none"}, "notes_on_the_results": {"notes": ["Without the coupling, neither edge is a threefold level that lies clear of the other bands, so no split-off energy is given."]}, "run_times": {"this_property": ["r²SCAN single point (32 atoms, 50 k-points): 10 s on 4 vCPUs (AMD EPYC).", "r²SCAN single point (32 atoms, 192 k-points): 6 s on 16 vCPUs (AMD EPYC).", "r²SCAN single point with band energies (32 atoms, 50 k-points, bands at 38 k-points): 8 s on 16 vCPUs (AMD EPYC).", "r²SCAN single point with band energies (32 atoms, 50 k-points, bands at 12 k-points): 10 s on 4 vCPUs (AMD EPYC).", "r²SCAN+SOC single point with band energies (32 atoms, 50 k-points, with a search for the band edges over many further k-points): 10 s on 16 vCPUs (AMD EPYC).", "Together these used 7.7 vCPU-minutes."]}}